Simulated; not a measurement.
{"title": "HCl breaking the last Si–Ge back bond of (*Ge)SiH₃, on Ge(111), with one H on each top Ge atom", "sort": "cleavage of the last back bond", "process": "chemical etching, by neutral molecules or atoms in a vacuum, with no ions, light or solvent", "equation": "(*Ge)SiH₃ + HCl(g) → *GeH + SiH₃Cl(g)", "notation": "A star marks an atom that is bound to the rest of the solid, a dot a dangling bond, and (g) one molecule or atom in the gas.", "surface": "Ge(111), with one H on each top Ge atom. In place of one H, a further Si atom with H, H and H was bound to the surface.", "molecules": ["HCl, hydrogen chloride"], "series": [{"series": "A molecule breaks one of a surface atom's bonds (the proton's relay: none; the surface: Ge(111), with one H on each top Ge atom; the site: 1; the bond: to *Ge (a back bond); the atom's end groups: H₃; the atom's bonds to the solid: 1; the added atom: Si)", "what_changes": "the etchant", "here": "HCl"}, {"series": "A molecule breaks one of a surface atom's bonds (the etchant: HCl; the proton's relay: none; the surface: Ge(111), with one H on each top Ge atom; the site: 1; the bond: to *Ge (a back bond); the atom's bonds to the solid: 1; the added atom: Si)", "what_changes": "the atom's end groups", "here": "H₃"}], "method": {"slab": "The slab was cut from the bulk crystal, with 3 bilayers and an H-capped back. The lowest bilayer and its H are held. For this record DFT relaxed all but the 27 held atoms of the slab's 75 (Ge₅₄SiH₂₀), in a periodic cell of 12.00 by 12.00 Å at 120° (1.25 nm²) that is 27.5 Å high. The cell's sides and the held atoms' places were set beforehand, with our DFT code, another plane-wave PAW code.", "dft": "Plane-wave PAW DFT in VASP 6.6.1, with a cutoff of 500 eV, a 2×2 mesh of k-points shifted from Γ by 0.5 and 0.5 of a step, Gaussian smearing of 0.01 eV and a dipole correction. Each gas is one molecule in a box, at the same cutoff. The PAW datasets are VASP's Cl_h, Ge_GW, Ge_d, H_GW and Si, whose projectors are applied in real space on slabs. Of an element's two, the one with the d shell as valence is for its atoms in the bonds that the search named, those that leave, those bound to N, O or F before the step, and a gas's. Structures were converged on r²SCAN+rVV10's own forces, to 0.045 eV/Å unless a doubt says otherwise, by our optimiser, in which a learned potential only chooses the next point. Each energy is then a single point from a fresh start, with its total moment held at a whole number. Where a closed shell on a slab had orbitals that polarise easily, or a narrow gap, a start with opposed moments was tried too, and a triplet if that won, if the gap was narrow or, in r²SCAN+rVV10, if one atom had filled and empty levels close together. A molecule with a small gap was tried at other total moments. Other methods began from r²SCAN+rVV10's moments, and on a slab kept an open shell's total. The lowest state is given, and that search can miss a lower one. The values in HSE06-D3(BJ), rev-vdW-DF2 and RPBE are such single points on r²SCAN+rVV10's structures, and not those methods' own minima or saddles. RPBE has no dispersion term, so can put a state that dispersion binds, as it does a large adsorbed molecule, far too high. The values on a finer k-mesh are single points on the same structures. Short launches in RPBE start each run, seed its spins, and print the charges of r²SCAN+rVV10's orbitals, which they then hold still. Their energies and forces, of which VASP can warn, aren't used. HSE06's exact exchange is on VASP's coarser grid (PRECFOCK = Fast), which by an estimate puts about 1% of such cases off by 0.02 to 0.05 eV, or over 10% of a small value.", "search": "Paths were searched with the potential PET-MAD (PET-MAD-S 1.6, learned from r²SCAN without spin), with D3(BJ) added. From 1 choice of reacting atoms it relaxed 112 poses with the bonds half made, tried to climb from 17 of them to saddles, and drove the bonds from 10 other starts, and found 11 paths, repeats included. 2 of the lowest paths were then tried in DFT. The record gives one that runs downhill from the gas if there is one, and otherwise the lowest, preferring those without side reactions. Each saddle has a negative curvature in DFT, and was followed down on both sides. A lower path, or another reaction altogether, may exist. Any barrier between the gas and the path's start wasn't searched for in DFT. Beside those counts, a second search from 40 new starts, with another learned potential, offered DFT one further path. The path that is given came from it. The lowest product was also sought by a second search, from new starts.", "clusters": "A value “on a cluster” is the slab's in HSE06-D3(BJ), plus the named method's less HSE06-D3(BJ)'s on H13ClGe4Si, which is cut from each structure around the reacting atoms, with H on its 9 cut bonds. A gas is its own cluster. Those runs are PySCF's, all-electron and scalar-relativistic (X2C), with density fitting and no counterpoise correction. The functionals are in x2c-TZVPPall with added diffuse functions, and the VV10 and rVV10 terms are evaluated on densities that were converged without them. CCSD(T) is on restricted Hartree–Fock orbitals in x2c-TZVPPall, with a frozen core, and without the empty natural orbitals that MP2 and HSE06 hardly fill. MP2 adds those orbitals and the step to x2c-QZVPPall with diffuse functions, without extrapolating. Whatever the cluster leaves out, such as most of a molecule's binding by dispersion, stays the hybrid's. As a test of the cut, the change from r²SCAN+rVV10 to HSE06-D3(BJ) in the barrier differs by 0.01 eV between cluster and slab, or 1% of that value. In six steps of deposition, ωB97M-V's values on a cluster lay a mean 0.07 eV (6%) from its values on the whole slab in our DFT code, mostly binding more, and 0.19 eV (25%) for one adsorption.", "zero_point_terms": "They are harmonic, from the vibrations of 10 atoms at and around the reacting bonds, with all the others held. DFT's are from central differences of 0.03 Å, which soften the turning of an X–H, so that a free H₂'s or HF's reads up to about 200i cm⁻¹. "}, "known_errors": ["Where 17 saddles from the same search were set against experiments, mostly for small molecules on silicon and metals, r²SCAN+rVV10's energy from the gas was off by 0.38 eV on average (70% of their mean size), and too low in 16. Against seven measured activation energies of eliminations from silanes, halodisilanes and germanes in the gas, r²SCAN+rVV10 with zero-point terms was off by 0.18 eV on average (8%), and missed our mark on the changes between like reactions (0.28 eV off, or about 100% of their mean size). On those molecules ωB97M-V (7%) and CCSD(T) (5%) met our marks. The highest step of one atom's removal didn't predict the measured activation energies of eight whole etches of Si and SiO₂, and missed our mark. Three of those, all by halogens or their atoms, had a stage for which no path to a stable product was found, and the other five were off by 0.8 eV on average (about 80%). These checks, and any counts of repeated searches, are from calculations in our DFT code, another code. The quickest 26 of 28 steps that were searched afresh in both codes had the same sort of outcome, though in one a search found only a part of the path. Their r²SCAN+rVV10 barriers and other energies differed by a mean 0.018 eV (under 2%), and by at most 0.05 eV but for two reaction energies (0.13 and 0.28 eV), whose searches probably found different products. The other 2 weren't compared.", "In a random 44 steps with a whole barrier, a harder search from another seed moved that by a mean 0.04 eV (3%), and lowered no highest saddle by over 0.05 eV, but in two it found only a barrier 0.3 or 0.5 eV (5 or 48%) higher. Of eight with a partial or stray path, it lowered one by 1.05 eV (75% of those barriers' mean). Of 11 with no barrier, it gave a saddle in one. ", "Energies are electronic ones, extrapolated to no smearing, with no zero-point, thermal or entropy terms and no spin–orbit coupling. They hold for this slab and coverage, and the slab's size wasn't varied for this case."], "reacting_bonds": {"mechanism_searched": "The reacting Si atom gains Cl, and the Ge atom from which it parts gains H.", "site_and_mechanism": "directly", "bonds_to_form": ["Si72–Cl76", "Ge46–H77"], "bonds_to_break": ["Cl76–H77", "Si72–Ge46"]}, "outcome": "One saddle was found on the path.", "values": [{"quantity": "barrier", "definition": "The energy of the saddle less that of the adsorbed complex. The path itself starts 0.03 eV above the latter, and no barrier between those two was calculated.", "eV": {"r²SCAN+rVV10": 1.32, "CCSD(T) on a cluster": 1.66, "HSE06-D3(BJ)": 1.43, "rev-vdW-DF2": 1.26, "RPBE": 1.52, "ωB97M-V on a cluster": 1.56, "r²SCAN+rVV10 on a finer k-mesh": 1.32}, "agreement": "The slab's 3 methods with dispersion span 0.17 eV, or 13% of r²SCAN+rVV10's value.", "zero_point_term_to_add_eV": {"r²SCAN+rVV10": -0.02}}, {"quantity": "saddle's energy from the gas", "definition": "The energy of the saddle less that of the reactants apart. It's negative where the saddle lies below the gas's level.", "eV": {"r²SCAN+rVV10": 1.16, "CCSD(T) on a cluster": 1.48, "HSE06-D3(BJ)": 1.22, "rev-vdW-DF2": 1.08, "RPBE": 1.57, "ωB97M-V on a cluster": 1.38, "r²SCAN+rVV10 on a finer k-mesh": 1.16}, "agreement": "The slab's 3 methods with dispersion agree on the sign, and span 0.14 eV, or 12% of r²SCAN+rVV10's value. RPBE, without dispersion, has the same sign as r²SCAN+rVV10.", "zero_point_term_to_add_eV": {"r²SCAN+rVV10": 0.01}}, {"quantity": "reverse barrier", "definition": "The energy of the saddle less that of the path's end.", "eV": {"r²SCAN+rVV10": 1.83, "CCSD(T) on a cluster": 2.13, "HSE06-D3(BJ)": 1.83, "rev-vdW-DF2": 1.68, "RPBE": 2.02, "ωB97M-V on a cluster": 2.09, "r²SCAN+rVV10 on a finer k-mesh": 1.83}, "agreement": "The slab's 3 methods with dispersion span 0.15 eV, or 8% of r²SCAN+rVV10's value.", "zero_point_term_to_add_eV": {"r²SCAN+rVV10": -0.06}}, {"quantity": "largest rise", "definition": "Each method's own largest rise from one state to a later one, between the reactants and the products, among the states that it calculated. In r²SCAN+rVV10 it's from the adsorbed complex to the saddle.", "eV": {"r²SCAN+rVV10": 1.32, "CCSD(T) on a cluster": 1.66, "HSE06-D3(BJ)": 1.43, "rev-vdW-DF2": 1.26, "RPBE": 1.57, "ωB97M-V on a cluster": 1.56, "r²SCAN+rVV10 on a finer k-mesh": 1.32}, "agreement": "The slab's 3 methods with dispersion span 0.17 eV, or 13% of r²SCAN+rVV10's value.", "zero_point_term_to_add_eV": {"r²SCAN+rVV10": -0.02}}, {"quantity": "adsorption energy", "definition": "The energy of the adsorbed complex less that of the reactants apart. It's negative where the gas binds, before it reacts. Only places near the reacting sites were searched.", "eV": {"r²SCAN+rVV10": -0.16, "CCSD(T) on a cluster": -0.18, "HSE06-D3(BJ)": -0.2, "rev-vdW-DF2": -0.18, "RPBE": 0.04, "ωB97M-V on a cluster": -0.18, "r²SCAN+rVV10 on a finer k-mesh": -0.16}, "agreement": "The slab's 3 methods with dispersion agree on the sign, and span 0.04 eV, or 25% of r²SCAN+rVV10's value. RPBE, without dispersion, has the opposite sign to r²SCAN+rVV10.", "zero_point_term_to_add_eV": {"r²SCAN+rVV10": 0.03}}, {"quantity": "reaction energy", "definition": "The energy of the products apart less that of the reactants apart. It's negative where the step releases energy. The surface after was relaxed from this path's end, and may not be in its lowest form.", "eV": {"r²SCAN+rVV10": -0.48, "CCSD(T) on a cluster": -0.4, "HSE06-D3(BJ)": -0.3, "rev-vdW-DF2": -0.4, "RPBE": -0.61, "ωB97M-V on a cluster": -0.44, "r²SCAN+rVV10 on a finer k-mesh": -0.48}, "agreement": "The slab's 3 methods with dispersion agree on the sign, and span 0.18 eV, or 38% of r²SCAN+rVV10's value. RPBE, without dispersion, has the same sign as r²SCAN+rVV10.", "zero_point_term_to_add_eV": {"r²SCAN+rVV10": 0.05}}, {"quantity": "reaction energy before anything leaves", "definition": "The energy of the path's end less that of the reactants apart.", "eV": {"r²SCAN+rVV10": -0.67, "CCSD(T) on a cluster": -0.66, "HSE06-D3(BJ)": -0.6, "rev-vdW-DF2": -0.6, "RPBE": -0.45, "ωB97M-V on a cluster": -0.71, "r²SCAN+rVV10 on a finer k-mesh": -0.67}, "agreement": "The slab's 3 methods with dispersion agree on the sign, and span 0.07 eV, or 10% of r²SCAN+rVV10's value. RPBE, without dispersion, has the same sign as r²SCAN+rVV10.", "zero_point_term_to_add_eV": {"r²SCAN+rVV10": 0.07}}, {"quantity": "desorption energy of what leaves", "definition": "The energy of the products apart less that of the path's end. It includes the surface's relaxation afterwards, and no barrier to it was searched for.", "eV": {"r²SCAN+rVV10": 0.19, "CCSD(T) on a cluster": 0.26, "HSE06-D3(BJ)": 0.3, "rev-vdW-DF2": 0.21, "RPBE": -0.16, "ωB97M-V on a cluster": 0.27, "r²SCAN+rVV10 on a finer k-mesh": 0.19}, "agreement": "The slab's 3 methods with dispersion agree on the sign, and span 0.11 eV, or 58% of r²SCAN+rVV10's value. RPBE, without dispersion, has the opposite sign to r²SCAN+rVV10.", "zero_point_term_to_add_eV": {"r²SCAN+rVV10": -0.02}}], "rate_constants": {"about": "log₁₀ of rates in s⁻¹ over one saddle at one site, by harmonic transition-state theory. Each takes its method's energies, and r²SCAN+rVV10's quantum vibrations of the atoms that the zero-point terms cover, with those under 50 cm⁻¹ raised to that. The spread is that of the methods with dispersion. It isn't the whole error, since tunnelling, other paths, anharmonic motion and the other atoms' entropy are left out. None is given where a barrier is too low for the theory, or from a molecule that the method binds by under 3kT. They haven't been checked against measurements, and aren't rates of growth or etching.", "tables": [{"of": "From the gas over the saddle. It's for a free site and an ideal gas at 1 Torr, and holds while adsorbed molecules mostly desorb again. None is given where they would mostly fill the site.", "rates": [{"celsius": 25, "log10_per_second": {"r²SCAN+rVV10": -17.6, "CCSD(T) on a cluster": -22.8, "HSE06-D3(BJ)": -18.6, "rev-vdW-DF2": -16.1, "RPBE": -24.4, "ωB97M-V on a cluster": -21.2}, "spread_in_decades": 6.7}, {"celsius": 250, "log10_per_second": {"r²SCAN+rVV10": -9.1, "CCSD(T) on a cluster": -12.1, "HSE06-D3(BJ)": -9.7, "rev-vdW-DF2": -8.3, "RPBE": -13.0, "ωB97M-V on a cluster": -11.2}, "spread_in_decades": 3.8}, {"celsius": 600, "log10_per_second": {"r²SCAN+rVV10": -4.5, "CCSD(T) on a cluster": -6.3, "HSE06-D3(BJ)": -4.9, "rev-vdW-DF2": -4.0, "RPBE": -6.9, "ωB97M-V on a cluster": -5.8}, "spread_in_decades": 2.3}]}, {"of": "From the adsorbed complex over the saddle. The molecule can desorb instead, so this doesn't rank gases by how readily they react.", "rates": [{"celsius": 25, "log10_per_second": {"r²SCAN+rVV10": -10.7, "CCSD(T) on a cluster": -16.4, "HSE06-D3(BJ)": -12.5, "rev-vdW-DF2": -9.6, "RPBE": null, "ωB97M-V on a cluster": -14.8}, "spread_in_decades": 6.8}, {"celsius": 250, "log10_per_second": {"r²SCAN+rVV10": null, "CCSD(T) on a cluster": -4.7, "HSE06-D3(BJ)": -2.5, "rev-vdW-DF2": -0.8, "RPBE": null, "ωB97M-V on a cluster": -3.8}}]}, {"of": "Backwards from the path's end over the saddle. The molecule can desorb instead, so this doesn't rank gases by how readily they react.", "rates": [{"celsius": 25, "log10_per_second": {"r²SCAN+rVV10": -18.1, "CCSD(T) on a cluster": -23.2, "HSE06-D3(BJ)": -18.0, "rev-vdW-DF2": -15.6, "RPBE": null, "ωB97M-V on a cluster": -22.5}, "spread_in_decades": 7.6}, {"celsius": 250, "log10_per_second": {"r²SCAN+rVV10": -5.2, "CCSD(T) on a cluster": -8.1, "HSE06-D3(BJ)": -5.1, "rev-vdW-DF2": -3.8, "RPBE": null, "ωB97M-V on a cluster": -7.7}, "spread_in_decades": 4.3}, {"celsius": 600, "log10_per_second": {"r²SCAN+rVV10": null, "CCSD(T) on a cluster": 0.0, "HSE06-D3(BJ)": 1.8, "rev-vdW-DF2": null, "RPBE": null, "ωB97M-V on a cluster": 0.2}}]}]}, "notes": ["A separate search over sites and conformers found no product of this equation alone that lies more than 0.05 eV below this path's."], "states": {"about": "All of these are r²SCAN+rVV10's, unless a key names another method. An atom's number is its place in the cell, and a bonded neighbour is any atom within about 1.3 times the sum of the covalent radii, which at a saddle can be a mere contact. Energies count from the surface before the step, with any arriving gas far away. An imaginary wavenumber is from DFT's curvature along a direction that the optimiser's model gave, so its size is roughly a lower limit. Stiff vibrations are the harmonic ones above 1300 cm⁻¹, of the atoms around the reacting bonds alone. A slab's gap and edges are those of the whole thin slab at its k-points, surface states and underside included, so they aren't the material's own. Those points omit Γ, so they can overstate even the slab's gap, and serve only to compare states. Where a molecule has no bound empty level, its LUMO is a state of its box. The dipole is the whole cell's, and is positive where its positive end is on top. Bader's charges are left out where their basins were doubtful, and on a slab with covalent bonds between like atoms, where their signs can mislead. Hirshfeld's are on another scale, and are usually several times smaller. ", "in_order": [{"state": "the surface before the step", "is": "a minimum", "lengths_Å": {"Si72–Ge46": 2.38}, "stiff_vibrations_per_cm": [2200, 2216, 2217], "bonded_neighbours_Å": {"Ge46": "Si72 2.38, Ge39 2.44, Ge40 2.44, Ge37 2.44", "Si72": "H75 1.48, H74 1.48, H73 1.48, Ge46 2.38"}, "hirshfeld_charges_e": {"Ge46": -0.01, "Si72": 0.21}, "gap_eV": {"r²SCAN+rVV10": 1.49, "HSE06-D3(BJ)": 1.82}, "band_edges_from_the_vacuum_eV": {"r²SCAN+rVV10": {"highest_filled": -4.67, "lowest_empty": -3.19}, "HSE06-D3(BJ)": {"highest_filled": -4.87, "lowest_empty": -3.05}}, "dipole_e_Å": 0.01}, {"state": "the arriving gas", "is": "a molecule of HCl", "lengths_Å": {"Cl76–H77": 1.28}, "stiff_vibrations_per_cm": [2979], "bonded_neighbours_Å": {"Cl76": "H77 1.28", "H77": "Cl76 1.28"}, "hirshfeld_charges_e": {"Cl76": -0.11, "H77": 0.11}, "homo_lumo_gap_eV": {"r²SCAN+rVV10": 7.79, "HSE06-D3(BJ)": 8.3}}, {"state": "the adsorbed complex", "is": "a minimum off the path, the lowest that was found with the gas whole, which may lie at another site", "energy_eV": -0.16, "lengths_Å": {"Cl76–H77": 1.29, "H77–H65": 1.77, "H77–Ge48": 3.04}, "stiff_vibrations_per_cm": [2201, 2217, 2221, 2765], "bonded_neighbours_Å": {"Ge48": "H65 1.56, Ge42 2.44, Ge38 2.44, Ge39 2.44", "H65": "Ge48 1.56", "Cl76": "H77 1.29", "H77": "Cl76 1.29"}, "hirshfeld_charges_e": {"Ge48": 0.06, "H65": -0.07, "Cl76": -0.09, "H77": 0.08}, "gap_eV": {"r²SCAN+rVV10": 1.49, "HSE06-D3(BJ)": 1.82}, "dipole_e_Å": -0.15}, {"state": "the path's start", "is": "a minimum", "energy_eV": -0.12, "lengths_Å": {"Si72–Cl76": 4.53, "Ge46–H77": 4.51, "Cl76–H77": 1.28, "Si72–Ge46": 2.38}}, {"state": "the saddle", "is": "a saddle", "energy_eV": 1.16, "lengths_Å": {"Si72–Cl76": 2.71, "Ge46–H77": 1.79, "Cl76–H77": 1.89, "Si72–Ge46": 2.71}, "angles_deg": {"H77–Cl76–Si72": 37, "Ge46–Si72–Cl76": 83, "Cl76–H77–Ge46": 156, "Si72–Ge46–H77": 36}, "imaginary_wavenumber_per_cm": 461, "stiff_vibrations_per_cm": [1502, 2118, 2263, 2299], "bonded_neighbours_Å": {"Ge46": "H77 1.79, Ge40 2.44, Ge39 2.45, Ge37 2.45, Si72 2.71", "Si72": "H75 1.47, H73 1.47, H74 1.50, H77 1.65, Ge46 2.71, Cl76 2.71", "Cl76": "Si72 2.71", "H77": "Si72 1.65, Ge46 1.79"}, "hirshfeld_charges_e": {"Ge46": 0.07, "Si72": 0.28, "Cl76": -0.27, "H77": -0.03}, "gap_eV": {"r²SCAN+rVV10": 1.5, "HSE06-D3(BJ)": 1.83}, "dipole_e_Å": -0.42}, {"state": "the path's end", "is": "a minimum", "energy_eV": -0.67, "lengths_Å": {"Si72–Cl76": 2.05, "Ge46–H77": 1.54, "Cl76–H77": 3.21, "Si72–Ge46": 4.38}, "stiff_vibrations_per_cm": [2046, 2240, 2253, 2264], "bonded_neighbours_Å": {"Ge46": "H77 1.54, Ge39 2.44, Ge37 2.44, Ge40 2.44", "Si72": "H74 1.48, H75 1.48, H73 1.48, Cl76 2.05", "Cl76": "Si72 2.05", "H77": "Ge46 1.54"}, "hirshfeld_charges_e": {"Ge46": 0.05, "Si72": 0.33, "Cl76": -0.09, "H77": -0.07}, "gap_eV": {"r²SCAN+rVV10": 1.48, "HSE06-D3(BJ)": 1.82}, "dipole_e_Å": 0.03}, {"state": "the surface after the step", "is": "a minimum", "lengths_Å": {"Ge46–H77": 1.54}, "stiff_vibrations_per_cm": [2038], "bonded_neighbours_Å": {"Ge46": "H77 1.54, Ge39 2.44, Ge40 2.44, Ge37 2.44", "H77": "Ge46 1.54"}, "hirshfeld_charges_e": {"Ge46": 0.05, "H77": -0.06}, "gap_eV": {"r²SCAN+rVV10": 1.49, "HSE06-D3(BJ)": 1.82}, "band_edges_from_the_vacuum_eV": {"r²SCAN+rVV10": {"highest_filled": -4.69, "lowest_empty": -3.2}, "HSE06-D3(BJ)": {"highest_filled": -4.87, "lowest_empty": -3.05}}, "dipole_e_Å": 0.0}, {"state": "the leaving gas", "is": "a molecule of SiH₃Cl", "lengths_Å": {"Si72–Cl76": 2.05}, "stiff_vibrations_per_cm": [2242, 2255, 2255], "bonded_neighbours_Å": {"Si72": "H74 1.48, H75 1.48, H73 1.48, Cl76 2.05", "Cl76": "Si72 2.05"}, "hirshfeld_charges_e": {"Si72": 0.34, "Cl76": -0.13}, "homo_lumo_gap_eV": {"r²SCAN+rVV10": 7.32, "HSE06-D3(BJ)": 7.89}}]}, "structures": {"about": "Positions in Å of the reacting groups and the atoms that hold them, with the vacuum along +z. The minima and saddles are r²SCAN+rVV10's. The slab is periodic in its plane, so two bonded atoms may be printed a cell apart.", "the path's start": "Ge37 2.01 8.08 14.06; Ge39 4.00 4.62 14.07; Ge40 6.00 8.08 14.06; Ge46 4.00 6.92 14.88; Si72 4.03 6.94 17.26; H73 5.24 6.24 17.76; H74 4.05 8.35 17.73; H75 2.82 6.27 17.79; Cl76 4.02 2.64 18.66; H77 4.07 3.30 17.56", "the saddle": "Ge37 1.96 8.11 14.05; Ge39 4.00 4.57 14.11; Ge40 6.05 8.11 14.06; Ge46 4.00 6.93 14.72; Si72 4.01 7.71 17.32; H73 5.29 7.65 18.03; H74 4.00 9.02 16.58; H75 2.74 7.66 18.06; Cl76 4.00 5.04 17.79; H77 4.00 6.33 16.41", "the path's end": "Ge37 2.00 8.08 14.05; Ge39 4.01 4.61 14.06; Ge40 6.01 8.08 14.09; Ge46 3.99 6.92 14.84; Si72 5.79 7.61 18.77; H73 6.83 8.02 19.74; H74 6.01 8.25 17.47; H75 4.44 7.93 19.29; Cl76 5.92 5.57 18.52; H77 3.95 6.91 16.38"}, "run_times": ["relaxations with the learned potential PET-MAD and D3(BJ) (75 atoms): 42 s on 8 vCPUs (AMD EPYC).", "search for the step's paths with the learned potential PET-MAD and D3(BJ) (77 atoms): 1,373 s on 16 vCPUs (AMD EPYC).", "starts for a second search with the learned potential PET-MAD and D3(BJ) (77 atoms): 293 s on 8 vCPUs (AMD EPYC).", "searches for saddles and their ends with a learned potential, and not DFT (77 atoms): 54 s on one shared H100.", "single points on a second search's paths with the learned potential PET-MAD and D3(BJ) (77 atoms): 42 s on 4 vCPUs (AMD EPYC).", "search for the lowest product with the learned potential PET-MAD and D3(BJ) (77 atoms): 128 s on 16 vCPUs (AMD EPYC).", "first guesses at the step's saddles with the learned potential PET-MAD and D3(BJ) (77 atoms): 245 s on 16 vCPUs (AMD EPYC).", "relaxations with a learned potential, and not DFT (72 atoms): 14 s on one shared H100.", "checks of the proposed structures with the learned potential PET-MAD and D3(BJ) (77 atoms): 27 s on 8 vCPUs (AMD EPYC).", "single points of a molecule or a capped cluster in HSE06-D3(BJ), ωB97M-V, r²SCAN+rVV10, in a triple-zeta basis, in PySCF, 7 runs (2 to 19 atoms): 6 to 174 s each on 8 vCPUs (AMD EPYC).", "CCSD(T) of a molecule or a capped cluster in a triple-zeta basis, with MP2 in a quadruple-zeta one, in PySCF, 5 runs (14 to 19 atoms): 303 to 1,531 s each on 16 vCPUs (AMD EPYC).", "CCSD(T) of a molecule or a capped cluster in a triple-zeta basis, with MP2 in a quadruple-zeta one, in PySCF, 2 runs (2 to 5 atoms): 8 to 14 s each on 8 vCPUs (AMD EPYC)."]}